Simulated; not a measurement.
{"formula": "BaSrGe", "space_group": "Pnma", "property": "electronic permittivity and Born charges", "method": {"name": "HSE06 perturbation theory, with the ions held, on the structure from r²SCAN", "program": "dft", "known_error": "In our tests of HSE06 on 19 crystals without moments, the electronic permittivity was typically 2% from the measured one, and at worst 35% too low."}, "notes": ["The structure's stability wasn't tested in HSE06."], "caution": "Some of these results are doubtful; see the notes after them.", "values": {"electronic_permittivity": null, "refractive_index": null, "principal_refractive_indices": null, "birefringence": null, "reflectance_below_the_gap": null, "electronic_polarisability_Å3_per_formula_unit": null, "electronic_permittivity_tensor": null, "born_charges_e": null}, "structure": {"cell": {"a": 8.626, "b": 5.272, "c": 9.626}, "sites": [["Ba", "4c", 0.0257, 0.25, 0.1753], ["Sr", "4c", 0.1447, 0.25, 0.5796], ["Ge", "4c", 0.2671, 0.25, 0.8978]], "relaxed_in": "r²SCAN", "starting_structure": "a calculated one from the Open Quantum Materials Database"}, "ground_state": {"method": "r²SCAN", "program": "dft", "energy_above_hull_meV_per_atom": 0, "magnetic_order": "none"}, "notes_on_the_results": {"notes": ["The numbers that follow are only as calculated, and are too unsure to count as results. The response to a field didn't converge with the k-points of our usual mesh, and no finer one was run.", "Electronic permittivity ε∞, with the ions held: 13.75 along a, 12.38 along b and 12.24 along c, with a mean of 12.79. Well below the gap and above the vibrations, the mean gives a refractive index of 3.577, and the birefringence is 0.210.", "Born charges in e, as means over directions: Ba +2.48 (principal values +2.11, +2.52 and +2.80), Sr +1.60, Ge −4.08.", "Where the gap without exact exchange is narrow or closed, as it is here, HSE06's electronic permittivity can be far off.", "The remaining notes are on the crystal's structure and ground state.", "Learned potentials relaxed some other structures of this formula and put them higher, and DFT didn't calculate them, so one may still be lower.", "In r²SCAN, a gap as narrow as this crystal's is often half the real one, or less."]}, "run_times": {"this_property": ["HSE06 single point (12 atoms, 24 k-points): 39 s on 16 vCPUs (Intel Xeon).", "HSE06 DFPT permittivity and Born charges with their ground state (12 atoms, 24 k-points): 22 min on 32 vCPUs (Intel Xeon).", "Together these used 12 vCPU-hours."]}}